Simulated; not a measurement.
{"material": "amorphous Si₆₈B₁₇Al₉Ba₆ oxynitride with 21% N", "nominal_atomic_percent": {"Al": 3.41, "B": 6.44, "Ba": 2.27, "N": 13.04, "O": 49.05, "Si": 25.78}, "how_its_cells_were_made": "The learned potential PET-MAD-S 1.6 cooled 6 melts of about 99 atoms (starting temperature 3800 to 4500 K) at 110 to 120 K/ps, with its pressure corrected to DFT's, to 45% of their starting temperature, and then to 300 K in a few ps. VASP, in r²SCAN+rVV10 without spin, then relaxed each glass's atoms and volume at 0 K. Springs kept the hot anions from pairing. So fast a quench leaves more disorder than a real glass has, and the composition may really crystallise or unmix.", "cell": "Number 5 of 6. One cell's values scatter about the glass's.", "atoms_in_the_cell": {"Al": 3, "B": 6, "Ba": 2, "N": 13, "O": 48, "Si": 26}, "structure": {"method": "A learned potential's quench, last relaxed in r²SCAN+rVV10 by our DFT code.", "cubic_cell_side_angstrom": 11.014, "positions_angstrom": {"Al": [[4.69, 6.4, 9.82], [0.16, 2.07, 1.85], [10.78, 6.46, 8.92]], "B": [[1.39, 10.41, 4.2], [3.32, 9.65, 8.51], [8.48, 8.77, 4.37], [4.6, 2.21, 6.74], [2.73, 5.04, 3.2], [0.67, 1.89, 4.76]], "Ba": [[7.25, 1.32, 5.39], [6.84, 7.02, 2.22]], "N": [[0.68, 9.54, 3.26], [7.6, 4.6, 1.46], [5.31, 4.9, 10.6], [0.61, 6.83, 7.29], [7.33, 8.16, 4.73], [5.66, 2.7, 0.57], [5.05, 5.38, 5.36], [0.15, 8.31, 9.25], [0.47, 2.69, 3.59], [5.39, 10.12, 5.64], [0.62, 0.41, 4.9], [9.28, 9.99, 4.78], [5.43, 1.67, 7.68]], "O": [[2.79, 9.81, 1.37], [5.71, 7.61, 10.69], [9.29, 10.84, 2.18], [3.03, 6.6, 10.41], [6.97, 5.06, 7.42], [0.33, 5.12, 5.07], [1.94, 4.52, 7.12], [9.97, 4.71, 2.74], [0.03, 9.54, 6.8], [1.48, 5.1, 2.7], [3.12, 4.01, 4.03], [8.63, 3.13, 7.5], [7.78, 0.69, 0.14], [0.81, 2.52, 5.99], [3.19, 2.16, 7.19], [3.64, 6.11, 3.12], [9.73, 0.89, 6.76], [4.52, 7.99, 4.73], [6.92, 1.18, 2.5], [9.29, 9.98, 10.07], [9.9, 1.86, 9.39], [5.39, 3.27, 3.18], [8.09, 3.28, 3.97], [3.36, 11.01, 8.77], [4.86, 2.63, 5.49], [9.26, 2.32, 1.77], [4.86, 9.68, 2.94], [7.91, 0.67, 8.46], [2.84, 4.12, 0.31], [0.55, 2.52, 0.21], [9.09, 8.39, 3.09], [5.13, 10.16, 0.38], [1.05, 0.62, 1.81], [6.77, 9.74, 9.53], [5.97, 7.51, 6.89], [0.63, 5.44, 10.14], [2.37, 9.08, 7.74], [2.75, 10.22, 4.43], [3.74, 2.4, 9.8], [7.63, 3.85, 9.79], [0.66, 0.07, 9.86], [2.5, 6.54, 5.45], [4.54, 5.89, 8.14], [0.23, 9.3, 0.7], [4.27, 8.88, 9.11], [9.31, 5.55, 8.63], [4.29, 1.02, 2.11], [1.22, 2.43, 8.65]], "Si": [[1.29, 5.76, 6.24], [6.73, 4.08, 0.13], [4.07, 1.41, 8.59], [0.42, 1.7, 9.87], [5.66, 5.9, 6.99], [1.71, 2.94, 7.22], [10.42, 10.69, 5.89], [9.09, 1.68, 8.04], [10.87, 9.66, 10.17], [6.09, 8.58, 5.7], [4.69, 3.88, 4.51], [2.09, 5.39, 10.68], [0.27, 4.39, 3.63], [4.35, 3.53, 10.82], [8.3, 0.98, 1.63], [5.56, 2.06, 2.09], [4.23, 10.46, 1.67], [5.46, 9.12, 10.2], [1.24, 10.07, 1.71], [0.85, 8.45, 7.71], [4.28, 9.7, 4.48], [8.59, 3.82, 2.57], [7.95, 10.8, 9.81], [3.9, 6.5, 4.71], [8.16, 4.47, 8.38], [9.98, 9.76, 3.21]]}}, "density": {"method": "The volume that VASP's r²SCAN+rVV10 gave after the learned potential's quench.", "known_error": "It was 4% from the measured density (root mean square) in 45 oxide glasses and dense films.", "g_per_cm3": 2.61}, "thermal_conductivity": {"method": "Calculated by the harmonic theory of Allen and Feldman, in r²SCAN+rVV10 without spin, by our plane-wave PAW DFT code. That relaxed the cell's atoms again at its volume, to 0.003 eV/Å, and found its force constants by perturbation theory, at 500 eV and Γ. They were interpolated to 4×4×4 wavevectors, with the long-ranged forces of the Born charges. A mode's diffusivity sums its couplings to the others by the heat flux, and we gave that sum's delta function a Gaussian's standard deviation of 1.6 meV, which is four spacings of the lower half of the modes. The modes have Bose–Einstein statistics, and the structure is frozen at every temperature. Anharmonicity, the long free paths of sound waves, any electrons' heat and a film's interfaces are left out.", "known_error": "It usually reads low, and it failed its check on films. For about 55 bulk oxide glasses at room temperature, it gave a median 0.8 of the measured value, and 0.65 to 1.1 for eight in ten. About a quarter of those were measured as diffusivities, which we multiplied by our own heat capacities. For 19 oxide and nitride films the median was 0.8 too, but that range was 0.5 to 1.6, and it predicted the changes between one laboratory's films no better than assuming none. In–Zn and In–Ga–Zn oxides read 0.45 to 0.75, and no oxide of Hf or Zr could be checked. Other temperatures are nearly unchecked, and the cold values can be much lower still, as Si₃N₄'s was at 100 K.", "at_300_k_w_per_m_k": 0.882, "along_x_y_and_z_at_300_k_w_per_m_k": [0.93, 0.849, 0.868], "by_temperature_w_per_m_k": {"100 K": 0.416, "150 K": 0.593, "200 K": 0.72, "250 K": 0.812, "300 K": 0.882, "400 K": 0.979, "500 K": 1.04, "600 K": 1.08}}, "dielectric_response": {"method": "Perturbation theory in r²SCAN+rVV10 by our DFT code, on a shifted 2×2×2 mesh, with the ions' part from the harmonic modes at Γ. One soft mode can dominate that part in a cell.", "known_error": "These weren't themselves checked against measurements. In 356 oxide cells both constants were a median 2% above those of a method in VASP, whose static constant erred by about 25% against measured oxides. That one was 1.6 to 1.8 times too high for five of nine films with much La or Zr, and only 0.4 to 0.6 of the four highest measured constants, those of Nb₂O₅, SrTa₂O₆, LaLuO₃ and a bismuth borate.", "electronic_dielectric_constant": 2.59, "static_dielectric_constant": 5.47, "mean_born_charges_e": {"Al": 2.74, "B": 2.07, "Ba": 2.6, "N": -1.98, "O": -1.73, "Si": 3.2}}, "run_times": ["r²SCAN+rVV10 relaxation, perturbation theory with a field and Allen–Feldman sums in our DFT code (98 atoms): 319 s on 16 vCPUs (AMD EPYC)."]}